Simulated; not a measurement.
{"formula": "C5H5NCl2", "space_group": "P2_1/m", "property": "relaxed structure and formation energy", "method": {"name": "r²SCAN+rVV10", "program": "dft", "known_error": "On molecular and organic crystals with hydrogen in our tests, none with a Hubbard U, it put 14 formation energies 0.1 eV per atom below their measured enthalpies, and made volumes 5% too small, on average. Its competing phases and elements may have used any of our builds. Put on one zero, their energies agreed within 0.13 meV per atom in nine of ten, but about one magnetic run in fifty ended in another state."}, "notes": ["The hull is built from a list of measured and predicted phases of these elements, in the same method. Most of those were relaxed by a learned potential and then loosely by DFT, which in a few left the potential's cell as it was.", "The formation energy leaves out zero-point energy, which matters with so much hydrogen, and in our tests those of compounds rich in N–H bonds lay 0.06 to 0.19 eV per atom below their measured enthalpies.", "The cohesive energy is relative to free atoms, and not to free molecules.", "An organic compound can lie far above the hull and still keep, since its bonds change only over high barriers.", "A label such as C1 counts that element's sites, in the structure's order.", "The formation energy is relative to graphite, H₂ molecules, N₂ molecules and Cl₂ molecules.", "Our list of phases has no other structure of this formula, so none was compared.", "In a crystal of molecules, the gap in r²SCAN+rVV10 was typically 35 to 45% narrower than by G₀W₀ in our tests."], "structure": {"cell": {"a": 4.457, "b": 7.875, "c": 8.745, "beta": 100.91}, "sites": [["C", "2e", 0.1865, 0.25, 0.1268], ["C", "4f", 0.0599, 0.6007, 0.6959], ["C", "4f", 0.1085, 0.0964, 0.1873], ["H", "2e", 0.7319, 0.25, 0.4486], ["H", "4f", 0.1392, 0.0132, 0.6457], ["H", "4f", 0.1783, 0.5244, 0.147], ["N", "2e", 0.857, 0.25, 0.3566], ["Cl", "2e", 0.3712, 0.25, 0.9707], ["Cl", "2e", 0.5256, 0.25, 0.6239]], "relaxed_in": "r²SCAN+rVV10", "before_relaxation": {"source": "a measured one from the Crystallography Open Database", "space_group": "P2_1/m", "cell": {"a": 4.514, "b": 7.925, "c": 8.898, "beta": 99.17}, "sites": [["C", "2e", 0.1801, 0.25, 0.1345], ["C", "4f", 0.0664, 0.6022, 0.6914], ["C", "4f", 0.102, 0.098, 0.1935], ["H", "2e", 0.745, 0.25, 0.435], ["H", "4f", 0.1253, 0.0001, 0.6491], ["H", "4f", 0.1633, 0.5062, 0.1554], ["N", "2e", 0.8521, 0.25, 0.3615], ["Cl", "2e", 0.3702, 0.25, 0.9803], ["Cl", "2e", 0.5174, 0.25, 0.6248]]}}, "values": {"formation_energy_eV_per_atom": -0.189, "energy_above_hull_meV_per_atom": 236, "cohesive_energy_eV_per_atom": 4.62, "band_gap_eV": 3.08, "gap_is_direct": true, "least_direct_gap_eV": 3.08, "density_g_per_cm3": 1.65, "volume_Å3_per_atom": 11.59, "magnetic_order": "none", "dimensions_of_bonding": 0, "is_polar": false, "nearest_neighbours_Å": {"H–N": 1.06, "C–H": 1.08, "C–C": 1.38, "C–Cl": 1.72, "H–Cl": 1.93}, "neighbours": {"C1": "2 C at 1.39 Å (121° apart) and 1 Cl at 1.72 Å", "C2": "1 H at 1.09 Å, 1 N at 1.34 Å and 1 C at 1.38 Å (N–C–C 120°)", "C3": "1 H at 1.08 Å and 2 C at 1.38 and 1.39 Å (C–C–C 118°)", "H1": "1 N at 1.06 Å, facing 1 Cl at 1.93 Å (N–H···Cl 177°)", "H2 and H3": "1 C at 1.08 to 1.09 Å", "N": "1 H at 1.06 Å and 2 C at 1.34 Å (C–N–C 123°)", "Cl1": "1 C at 1.72 Å", "Cl2": "1 H at 1.93 Å"}, "lowest_mixture_of_other_formulas": [{"formula": "C", "share_of_atoms": 0.385}, {"formula": "NH4(HCl)3Cl", "space_group": "R3c", "share_of_atoms": 0.308, "formation_energy_eV_per_atom": -0.674, "structure_is_by_analogy": true}, {"formula": "NH4Cl", "space_group": "P-43m", "share_of_atoms": 0.308, "formation_energy_eV_per_atom": -0.706, "structure_is_from": "the Materials Project"}], "energy_above_that_mixture_meV_per_atom": 236}, "measured": ["Measured at 173 K: a = 4.514 Å, b = 7.925 Å, c = 8.898 Å and β = 99.17° (Freytag et al., New Journal of Chemistry, 1999; COD 7051495). The relaxed volume is 4.1% smaller. In the measured cell, the relaxed fractional coordinates put every atom but H within 0.09 Å of its measured place, and every H within 0.19 Å. A measured place of H is often rough, above all where it was found with X-rays, which hardly see H and put it too near the atom that it is bonded to.", "Measured: volume 12.09 Å³/atom (173 K, diffraction)."], "notes_on_the_results": {"notes": ["DFT reaches this structure both by itself and after a learned potential has taken the relaxation's first steps. No distortion of lower symmetry was looked for, except any that an order of spins or orbitals brings, so the crystal may be unstable against one.", "The strongest bonds, judged by their lengths, form separate C₅H₅NCl groups and single Cl atoms, and the shortest contact between those is H–Cl at 1.93 Å. Between atoms other than H it is N–Cl at 2.99 Å.", "No moments survive from a start with parallel spins.", "The band gap is direct, at the zone-boundary point k = (0.5, 0, −0.5). The valence bands are as high at the zone-boundary point k = (0.5, 0, 0), to within 0.01 eV. Here k is in the reciprocal axes of the conventional cell."]}, "run_times": {"relaxation_and_ground_state": ["The learned potential PET-MAD, first guess at the structure, which DFT may not use (26 atoms): 15 s on 4 vCPUs (Intel Xeon).", "r²SCAN+rVV10 single point, 2 runs (26 atoms, 45 k-points, spin-polarised): 7 to 8 s each on 16 vCPUs (AMD EPYC).", "r²SCAN+rVV10 relaxation, 5 runs (26 atoms): from 8 s (20 k-points, 7 steps) to 16 s (45 k-points, 13 steps) on 16 vCPUs (AMD EPYC), summing to 59 s.", "r²SCAN+rVV10 single point with band energies, 3 runs (26 atoms, 45 k-points): from 5 s (bands at 21 k-points) to 10 s (bands at 87 k-points) on 16 vCPUs (AMD EPYC), summing to 21 s.", "Together these used 26 vCPU-minutes."]}}